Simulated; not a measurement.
{"material": "amorphous SiO₂/largely crystalline HfO₂ with an oxide layer of 50% Ce and 50% Ge", "family": "dipole layers between amorphous silica and largely crystalline hafnia", "design": {"dopant": "Ge", "codopant": "Ce", "share": 50}, "added_cations_1e14_per_cm2": {"Ce": 3.63, "Ge": 3.63}, "method": "Learned potentials made this structure. NEP89 quenched the two films, and PET-MAD relaxed them, and then, with every mass set to 25 u, melted the middle of the stack at 5000 K, held it at 3200 K for 4.5 ps, cooled it to 1400 K in 9 ps and then to 100 K, and relaxed it. r²SCAN at 500 eV (PAW, Γ point, dipole correction) then relaxed it for up to 12 steps, towards 0.12 eV/Å. Atoms tagged 0 stayed where the potentials put them, and those tagged 2 moved as one body. The undoped stacks' and crystalline oxides' values were calculated beforehand in the DFT code, with the same PAW files. A threshold shift is the vacuum step of a blank, which is the same stack with a layer of HfO₂, less this stack's.", "check_against_measurements": "This method missed its check: for six elements, differences between mean shifts were 0.32 V off, where 0.25 was allowed and predicting no change gives 0.44. That supports a large change's direction, and not its size. The other quantities are unchecked. No measured shift was compared for Ce. No measured shift was compared for Ge.", "limits": "There is no silicon channel, gate metal or fixed charge, and the layer was put at the interface by hand. The potentials have no explicit long-range electrostatics. PET-MAD's energies favour large dipoles more than r²SCAN's do, so it probably exaggerates differences between layers. The slab's free faces can set its gap. The melt's height is fixed by an assumed volume for each oxide, which the added thickness mostly repeats.", "note": "This is one small glass. Its step scatters from glass to glass by 0.6 to 1.2 V, depending on the layer, so only the mean of many is a prediction. A state's shares are as the DFT code divides it among the atoms, and another division would give other shares.", "zero_of_the_shifts": "The blank only adds HfO₂ to HfO₂, which should shift nothing, yet its vacuum step lies 0.26 ± 0.05 V from that of the stack with no layer, for an unknown cause. So the zero of these shifts is unsure by about that much, and those from the blank were mostly more negative than the measured ones.", "threshold_shift_of_all_cells_V": {"mean": -0.392, "standard_error": 0.061, "cells": 122, "mean_from_the_stack_with_no_layer": -0.126}, "r2SCAN": {"vacuum_step_hafnia_less_silica_eV": -1.378, "slab_gap_eV": 1.262, "highest_filled_state_shares": {"Si": 0.0, "O": 0.92, "Hf": 0.05, "Ce": 0.03, "Ge": 0.0}, "lowest_empty_state_shares": {"Si": 0.0, "O": 0.04, "Hf": 0.0, "Ce": 0.95, "Ge": 0.0}, "threshold_shift_V": -0.15, "largest_force_left_eV_per_angstrom": 0.115, "dopants": {"Ce": {"effective_coordination_number": 5.48, "oxygen_bond_angstrom": 2.274, "share_of_its_oxygens_on_Si": 0.24, "share_of_its_oxygens_on_Hf": 0.67}, "Ge": {"effective_coordination_number": 4.19, "oxygen_bond_angstrom": 1.784, "share_of_its_oxygens_on_Si": 0.2, "share_of_its_oxygens_on_Hf": 0.4}}, "Si_O_Si_bridges": 44, "oxygens_on_one_Si": 8, "O_O_bonds": 0}, "structure_from_the_learned_potentials": {"cell_angstrom": [10.5, 10.5, 29.0], "elements": "Si O O O O O O O O O Si O Si O O Si Si Si O O O O Si O O O O O Si O O Si O O O Si Si O O O O O O O O Si O Si O O Si Si Si O Si Si Si Si O O Si O O Si O O O Si O O Si O O O Hf Hf Hf O O Hf Hf O O O O Hf O O O Hf O O Hf O O O Hf O O Hf Hf Hf O Hf O O O O Hf O Hf O O O Hf Hf O O O O Hf O Hf O Hf O O O O Hf O O O O O O O Hf O O O O Hf Hf O O O O Ce O O Ge O O Ge Ge Ge O Ce O O O Ce Ce O O O O", "tags": "101111111000101100001001001001001111110001001000101111111000110011000111211211111111222211121212121221211221222221112122212122121222112111211222111111111111111111111111", "positions_angstrom": [[6.435, 4.225, 11.434], [1.604, 3.578, 8.437], [8.903, 1.496, 9.698], [1.27, 2.17, 10.639], [7.271, 5.562, 11.878], [8.054, 9.569, 9.484], [4.666, 9.948, 16.256], [5.814, 4.598, 9.976], [5.519, 9.56, 10.372], [5.848, 6.997, 8.8], [1.526, 3.075, 6.904], [8.261, 9.441, 5.173], [8.389, 1.676, 11.262], [1.726, 1.472, 6.839], [9.671, 6.734, 11.639], [0.497, 6.489, 10.735], [8.939, 3.014, 5.819], [4.393, 4.19, 6.846], [9.164, 0.213, 7.296], [5.529, 4.785, 5.788], [3.388, 0.644, 10.129], [5.599, 0.946, 6.002], [9.341, 0.075, 5.679], [9.717, 0.556, 14.88], [7.541, 5.536, 7.358], [2.897, 3.779, 6.241], [4.259, 4.768, 16.712], [0.413, 10.182, 5.417], [8.28, 0.438, 8.617], [1.689, 6.945, 11.692], [4.138, 5.215, 8.079], [7.196, 8.347, 5.805], [0.582, 4.898, 10.369], [7.397, 8.168, 11.589], [0.923, 10.078, 10.089], [5.112, 0.583, 15.155], [1.477, 8.854, 9.166], [5.179, 3.844, 12.411], [1.435, 9.415, 7.657], [3.192, 10.084, 5.768], [8.231, 4.339, 5.116], [7.475, 0.366, 11.652], [5.116, 2.912, 7.542], [6.744, 0.899, 8.332], [8.288, 6.623, 9.593], [7.1, 5.345, 5.798], [7.702, 2.66, 6.843], [7.386, 6.855, 8.301], [3.052, 8.648, 9.532], [7.171, 6.848, 5.118], [1.616, 3.668, 10.071], [4.91, 5.805, 9.377], [1.901, 0.674, 10.789], [7.435, 2.985, 11.322], [4.176, 9.836, 9.546], [8.117, 6.768, 11.208], [7.08, 9.55, 10.798], [1.708, 10.411, 6.4], [7.702, 8.119, 7.335], [9.097, 1.572, 5.028], [3.587, 4.232, 12.468], [3.587, 5.811, 12.95], [4.488, 10.1, 7.998], [6.295, 1.896, 7.14], [0.643, 7.478, 9.415], [9.61, 1.822, 12.298], [5.653, 8.899, 5.823], [4.717, 10.113, 6.388], [10.487, 3.394, 6.33], [2.961, 4.022, 10.948], [3.286, 7.016, 11.877], [4.054, 6.49, 10.541], [4.764, 5.94, 23.972], [6.441, 5.884, 20.158], [5.322, 5.969, 18.212], [6.203, 9.443, 22.446], [2.666, 0.734, 16.65], [1.825, 6.386, 16.128], [9.457, 0.381, 17.717], [7.706, 0.639, 19.794], [0.221, 9.488, 18.599], [6.584, 2.363, 20.352], [7.371, 4.124, 14.583], [1.066, 7.611, 18.553], [2.323, 5.942, 23.921], [0.953, 2.442, 22.44], [10.015, 9.442, 23.972], [5.088, 0.693, 22.154], [3.782, 9.32, 19.868], [10.365, 5.934, 18.825], [8.967, 7.385, 18.038], [10.337, 7.692, 22.158], [5.158, 9.543, 18.3], [5.089, 7.691, 22.159], [1.511, 2.358, 16.308], [10.339, 4.193, 22.156], [8.243, 0.144, 16.116], [2.323, 2.442, 23.914], [6.325, 4.124, 18.26], [8.869, 4.191, 23.549], [6.206, 2.442, 22.45], [7.661, 4.077, 19.832], [10.015, 5.942, 23.972], [7.766, 7.717, 19.856], [4.317, 1.934, 15.714], [5.088, 4.191, 22.158], [2.364, 0.69, 21.958], [9.147, 4.386, 18.413], [0.954, 5.943, 22.446], [2.323, 9.446, 23.919], [3.616, 4.19, 23.546], [7.574, 2.445, 23.928], [7.616, 4.188, 21.965], [3.792, 7.757, 17.665], [2.53, 4.152, 19.894], [2.635, 7.658, 19.838], [7.616, 0.697, 21.965], [3.94, 0.714, 18.257], [7.615, 7.692, 21.964], [4.764, 9.441, 23.97], [3.617, 0.69, 23.544], [8.966, 2.259, 19.731], [6.203, 5.941, 22.448], [6.613, 6.098, 16.526], [3.618, 7.69, 23.548], [7.573, 9.445, 23.919], [6.833, 0.236, 17.987], [2.366, 4.194, 21.96], [1.268, 9.473, 20.315], [8.868, 7.691, 23.548], [10.017, 2.44, 23.969], [10.337, 0.691, 22.154], [6.444, 9.502, 20.311], [9.27, 5.851, 15.868], [4.764, 2.439, 23.972], [1.318, 4.398, 18.213], [1.665, 9.365, 16.883], [2.781, 0.889, 19.923], [7.574, 5.943, 23.921], [8.029, 8.677, 15.874], [6.285, 7.788, 18.422], [2.366, 7.692, 21.964], [0.953, 9.442, 22.444], [8.869, 0.691, 23.549], [2.727, 3.472, 13.616], [3.731, 2.64, 19.935], [8.998, 6.087, 20.256], [3.656, 8.537, 12.243], [2.329, 4.407, 15.708], [4.7, 0.054, 13.688], [0.027, 3.82, 14.578], [8.984, 4.174, 15.285], [1.239, 5.902, 20.383], [1.39, 0.749, 18.42], [2.593, 7.954, 16.305], [8.088, 7.033, 16.488], [3.149, 9.691, 13.53], [6.657, 1.063, 15.245], [0.592, 1.68, 13.83], [2.246, 0.29, 14.721], [2.013, 0.258, 12.362], [9.02, 9.4, 19.82], [10.354, 2.53, 18.141], [6.143, 3.465, 16.154], [3.707, 5.887, 19.549], [8.611, 2.81, 16.441], [1.21, 2.504, 20.291], [3.024, 8.264, 14.65]]}, "structure_after_r2SCAN": {"cell_angstrom": [10.5, 10.5, 29.0], "elements": "Si O O O O O O O O O Si O Si O O Si Si Si O O O O Si O O O O O Si O O Si O O O Si Si O O O O O O O O Si O Si O O Si Si Si O Si Si Si Si O O Si O O Si O O O Si O O Si O O O Hf Hf Hf O O Hf Hf O O O O Hf O O O Hf O O Hf O O O Hf O O Hf Hf Hf O Hf O O O O Hf O Hf O O O Hf Hf O O O O Hf O Hf O Hf O O O O Hf O O O O O O O Hf O O O O Hf Hf O O O O Ce O O Ge O O Ge Ge Ge O Ce O O O Ce Ce O O O O", "tags": "101111111000101100001001001001001111110001001000101111111000110011000111211211111111222211121212121221211221222221112122212122121222112111211222111111111111111111111111", "positions_angstrom": [[6.464, 4.25, 11.418], [1.604, 3.578, 8.437], [8.909, 1.508, 9.681], [1.298, 2.204, 10.657], [7.274, 5.594, 11.867], [8.069, 9.573, 9.486], [4.735, 10.044, 16.158], [5.828, 4.61, 9.967], [5.53, 9.562, 10.364], [5.848, 6.997, 8.8], [1.526, 3.075, 6.904], [8.261, 9.441, 5.173], [8.394, 1.693, 11.236], [1.726, 1.472, 6.839], [9.686, 6.748, 11.648], [0.519, 6.514, 10.754], [8.939, 3.014, 5.819], [4.393, 4.19, 6.846], [9.164, 0.213, 7.296], [5.529, 4.785, 5.788], [3.408, 0.667, 10.103], [5.599, 0.946, 6.002], [9.341, 0.075, 5.679], [9.815, 0.634, 14.872], [7.541, 5.536, 7.358], [2.897, 3.779, 6.241], [4.316, 4.843, 16.579], [0.413, 10.182, 5.417], [8.28, 0.438, 8.617], [1.705, 6.966, 11.728], [4.138, 5.215, 8.079], [7.196, 8.347, 5.805], [0.614, 4.924, 10.383], [7.422, 8.196, 11.595], [0.934, 10.116, 10.068], [5.188, 0.67, 15.052], [1.485, 8.873, 9.166], [5.21, 3.854, 12.393], [1.435, 9.415, 7.657], [3.192, 10.084, 5.768], [8.231, 4.339, 5.116], [7.466, 0.398, 11.629], [5.116, 2.912, 7.542], [6.744, 0.899, 8.332], [8.295, 6.643, 9.592], [7.1, 5.345, 5.798], [7.702, 2.66, 6.843], [7.386, 6.855, 8.301], [3.054, 8.665, 9.543], [7.171, 6.848, 5.118], [1.635, 3.694, 10.061], [4.913, 5.807, 9.368], [1.924, 0.704, 10.754], [7.473, 3.019, 11.306], [4.188, 9.843, 9.542], [8.134, 6.795, 11.206], [7.088, 9.564, 10.792], [1.708, 10.411, 6.4], [7.702, 8.119, 7.335], [9.097, 1.572, 5.028], [3.624, 4.25, 12.418], [3.617, 5.822, 12.93], [4.488, 10.1, 7.998], [6.295, 1.896, 7.14], [0.656, 7.501, 9.439], [9.624, 1.817, 12.268], [5.653, 8.899, 5.823], [4.717, 10.113, 6.388], [10.487, 3.394, 6.33], [3.001, 4.043, 10.906], [3.309, 7.041, 11.866], [4.043, 6.494, 10.523], [4.808, 6.027, 23.861], [6.488, 5.965, 20.033], [5.374, 6.056, 18.108], [6.247, 9.53, 22.334], [2.735, 0.826, 16.563], [1.858, 6.48, 16.055], [9.488, 0.466, 17.64], [7.768, 0.72, 19.676], [0.275, 9.582, 18.502], [6.621, 2.442, 20.23], [7.446, 4.204, 14.448], [1.103, 7.704, 18.459], [2.367, 6.029, 23.81], [0.997, 2.529, 22.329], [10.059, 9.529, 23.861], [5.132, 0.78, 22.043], [3.82, 9.394, 19.761], [10.403, 6.025, 18.722], [9.0, 7.46, 17.917], [10.381, 7.779, 22.046], [5.213, 9.622, 18.209], [5.134, 7.778, 22.048], [1.61, 2.469, 16.219], [10.383, 4.28, 22.045], [8.292, 0.197, 16.035], [2.367, 2.529, 23.802], [6.381, 4.204, 18.132], [8.913, 4.278, 23.438], [6.25, 2.529, 22.339], [7.701, 4.141, 19.72], [10.059, 6.028, 23.861], [7.815, 7.802, 19.749], [4.402, 2.022, 15.615], [5.133, 4.278, 22.047], [2.408, 0.777, 21.847], [9.185, 4.474, 18.323], [0.998, 6.03, 22.335], [2.367, 9.533, 23.808], [3.66, 4.276, 23.435], [7.618, 2.532, 23.817], [7.661, 4.274, 21.854], [3.864, 7.83, 17.566], [2.566, 4.243, 19.784], [2.678, 7.738, 19.736], [7.66, 0.784, 21.854], [4.0, 0.8, 18.17], [7.66, 7.779, 21.853], [4.808, 9.528, 23.858], [3.661, 0.777, 23.433], [9.009, 2.346, 19.625], [6.247, 6.028, 22.337], [6.667, 6.167, 16.414], [3.662, 7.777, 23.436], [7.617, 9.532, 23.808], [6.889, 0.317, 17.868], [2.41, 4.28, 21.849], [1.314, 9.574, 20.206], [8.912, 7.778, 23.437], [10.061, 2.527, 23.858], [10.381, 0.778, 22.043], [6.483, 9.599, 20.185], [9.331, 5.95, 15.733], [4.808, 2.526, 23.861], [1.351, 4.489, 18.089], [1.757, 9.45, 16.817], [2.821, 0.983, 19.817], [7.618, 6.03, 23.81], [8.072, 8.748, 15.75], [6.337, 7.867, 18.309], [2.41, 7.778, 21.852], [0.998, 9.529, 22.333], [8.913, 0.778, 23.438], [2.75, 3.486, 13.553], [3.77, 2.735, 19.822], [9.06, 6.197, 20.16], [3.699, 8.564, 12.202], [2.342, 4.501, 15.6], [4.748, 0.139, 13.594], [0.106, 3.906, 14.505], [9.044, 4.274, 15.18], [1.285, 5.985, 20.271], [1.437, 0.853, 18.305], [2.656, 8.035, 16.23], [8.136, 7.109, 16.366], [3.207, 9.75, 13.466], [6.735, 1.14, 15.135], [0.658, 1.738, 13.749], [2.303, 0.355, 14.654], [2.043, 0.28, 12.322], [9.067, 9.472, 19.717], [10.406, 2.623, 18.022], [6.185, 3.576, 16.032], [3.749, 5.966, 19.433], [8.664, 2.941, 16.343], [1.247, 2.6, 20.166], [3.119, 8.332, 14.59]]}, "run_times": ["melt and quench of 2 cells with the learned potential PET-MAD, 64 runs (168 atoms): 2,917 to 5,629 s each on 4 vCPUs (AMD EPYC, Intel Xeon).", "r²SCAN relaxation, 128 runs (168 atoms): 474 to 12,619 s each on 16 vCPUs (AMD EPYC, Intel Xeon).", "HSE06 single point, 4 runs (168 atoms): 518 to 1,249 s each on 16 vCPUs (AMD EPYC, Intel Xeon)."]}